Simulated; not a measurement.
{"formula": "BiAsO3", "space_group": "P2_1/c", "property": "band gap", "method": {"name": "HSE06, without phonons or spin–orbit coupling, but for the values that name the coupling", "program": "dft", "known_error": "In our tests on 56 compounds of Tl, Pb or Bi, HSE06 without spin–orbit coupling missed the measured gap by 0.5 eV on average, and was usually too wide."}, "notes": ["HSE06's band edges were sought on its k-mesh, at points where the ground state's bands lie at or near their edges, and where its own levels pointed to a narrower gap. So a place that symmetry doesn't fix is usually taken from those bands, and is only rough.", "The change that spin–orbit coupling makes to the gap is from HSE06 made self-consistent with it.", "In our tests on 16 gaps under 4 eV, HSE06 with the coupling was 0.2 eV narrower than measured on average, and it can be 1 eV narrower in an ionic crystal.", "Coordinates of k are in the reciprocal axes of the conventional cell."], "values": {"band_gap_eV": 3.29, "gap_type": "indirect", "valence_top_at": "near k = (0.33, 0, 0)", "conduction_bottom_at": "near k = (0, 0.2, 0)", "least_direct_gap_eV": 3.46, "least_direct_gap_at": "Γ", "band_gap_with_spin_orbit_eV": 3.01, "least_direct_gap_with_spin_orbit_eV": 3.11}, "structure": {"cell": {"a": 6.751, "b": 7.445, "c": 7.624, "beta": 122.77}, "sites": [["Bi", "4e", 0.2151, 0.2107, 0.325], ["As", "4e", 0.2718, 0.6234, 0.1522], ["O", "4e", 0.0274, 0.7299, 0.5681], ["O", "4e", 0.2125, 0.0024, 0.8157], ["O", "4e", 0.4885, 0.2582, 0.1727]], "relaxed_in": "r²SCAN", "starting_structure": "a calculated one from the Alexandria database"}, "ground_state": {"method": "r²SCAN", "program": "dft", "energy_above_hull_meV_per_atom": 52, "band_gap_eV": 2.69, "band_gap_with_spin_orbit_eV": 2.41, "magnetic_order": "none"}, "notes_on_the_results": {"notes": ["The remaining notes are on the crystal's structure and ground state.", "The crystal lies 52 meV per atom above another structure of this formula, one built by analogy with a form of SbAsO₃, in space group P2_1/c too but with its atoms arranged differently."]}, "run_times": {"this_property": ["HSE06 single point with band energies, 2 runs (20 atoms): 20 s (20 k-points, bands at 4 k-points) and 29 s (36 k-points, bands at 6 k-points) on 16 vCPUs (AMD EPYC).", "HSE06+SOC single point with band energies (20 atoms, 20 k-points, bands at 4 k-points): 1.9 min on 32 vCPUs (AMD EPYC).", "Together these used 72 vCPU-minutes."]}}